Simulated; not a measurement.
{"conductor": "TaAs (TaAs type)", "space_group": "I4_1md (109)", "shape": "a free-standing (112) film whose faces are the two unlike sides of one cut, with the upper ending in Ta", "atoms_in_the_bare_cut's_repeat": "Ta26As26", "nominal_thickness_nm_at_r²SCAN's_lattice": 2.92, "series": ["The (112) films of TaAs (TaAs type) whose faces are the two unlike sides of one cut, with the upper ending in Ta", "Conductors' bare films of about 3 nm in thickness"], "about": "The ballistic conductance counts the channels that are open along the current, with the atoms at rest. It's the most that this perfect periodic structure could pass, with ideal contacts, and isn't a resistivity: a real line conducts far less once it's longer than a mean free path, and roughness can scatter its surface's states most.", "method": "Plane-wave PAW DFT in VASP, in r²SCAN, PBEsol, RPBE and PBEsol+SOC, at 450 eV, with the datasets As and Ta_pv, about 15 Å of vacuum and no dipole correction. The structure is r²SCAN's, and in PBEsol and RPBE it's scaled evenly to that method's own bulk volume, without being relaxed again. PBEsol+SOC adds spin–orbit coupling to PBEsol's converged potential from a run with no spin, without further self-consistency. The self-consistent run, which gives the work function, has a Gaussian smearing of 0.06 eV, and k-points that span 60 Å or more. In its fixed potential we took the bands and their slopes at 120 k-points in r²SCAN. Our own script then continued each level linearly across its cell of that mesh, found the chemical potential at 300 K, and averaged the number of open channels over the electrons' energies. The bulk's values are calculated likewise, along the same direction, with our tests' finer mesh and shorter step, which may still leave them a few per cent too high. The nominal thickness is that of a layer that holds the conductor's atoms at the bulk's mean volume for an atom. The excess energy is at 0 K, over as much of the bulk crystal as its atoms make. 1 fΩ m² is 10⁻¹⁵ Ω m², and one quantum is 77.5 µS.", "structure_found_by": "It's a flat cut through the crystal. It keeps r²SCAN's bulk lattice along its plane, in the shortest repeat. PBEsol relaxed all its atoms, both as cut and from a shaken start with no symmetry. The shaken one ended no lower, to within 13 meV, so r²SCAN then relaxed the other. Longer repeats and other packings weren't searched, so it needn't be the lowest form, and a real film might reconstruct or break up. r²SCAN's relaxation has 0.1 eV of smearing, and k-points that span 40 Å or more. With those it also tried a start with parallel moments and one with mixed signs. The cell is 0.139 eV lower with moments, so it was relaxed again with them, and the other methods start from those. Each method's final run also started from larger moments, whose state is taken, with no further relaxation, if it's over 3 meV lower. Another magnetic order may be lower still.", "tests": "Our sums gave free electrons' exact conductance within 1% in one, two and three dimensions, but they can miscount at a node or a small gap, usually upwards, unless the mesh there is very fine. Several metals' bulk conductances are within about 1% of those that a second code, our DFT code, gave by another method, and CoSi's and CuAl2's within 3%. A finer mesh moved most tested bulks' by at most about 1%. In seven films, of Cu, Ru, Mo, NiAl, MoP, CoSi and NbAs, a cutoff of 600 eV, 5 Å more vacuum, denser k-points or a finer mesh for the bands moved r²SCAN's conductance by at most 1.1%, its excess energy by 0.4% and its work function by 0.03 eV (0.7%). ", "lab_check": "The conductance hasn't been checked against measurements. The work functions missed our check, on 24 clean faces of ten elements, in films of 1.5 nm or more, against Derry, Kern and Worth's recommended values (as arXiv:1902.07811 quotes them). On average r²SCAN's were 0.28 eV (5.9%) off, PBEsol's 0.20 eV (4.2%) and RPBE's 0.41 eV (8.7%), mostly too low, where our mark was 5%. Their changes between faces were 38 to 43% off, against a mark of 35%, though about 89% had the right sign.", "doubts": ["Some of these results are doubtful; see the notes after them."], "results": {"r²SCAN": {"ballistic_conductance_along": {"[1-10]": {"in_quanta_of_2e2_over_h_per_nm_of_width": 2.39, "per_area_of_the_cross_section_per_fOhm_m2": 0.0635, "the_bulk's_per_fOhm_m2": 0.0411, "over_the_bulk's": 1.54, "quanta_with_the_chemical_potential_shifted_by_eV": {"-0.2": 3.25, "-0.1": 3.01, "+0.1": 3.59, "+0.2": 4.48}, "percent_in_the_up_spin": 54, "conductivity_over_the_bulk's_if_all_states_had_one_lifetime": 0.484}, "[11-1]": {"in_quanta_of_2e2_over_h_per_nm_of_width": 1.81, "per_area_of_the_cross_section_per_fOhm_m2": 0.048, "the_bulk's_per_fOhm_m2": 0.0241, "over_the_bulk's": 1.99, "quanta_with_the_chemical_potential_shifted_by_eV": {"-0.2": 2.96, "-0.1": 2.25, "+0.1": 2.9, "+0.2": 3.96}, "percent_in_the_up_spin": 53, "conductivity_over_the_bulk's_if_all_states_had_one_lifetime": 0.731}}, "density_of_states_at_the_chemical_potential_per_eV_and_atom_of_the_conductor": 0.182, "the_bulk's_density_of_states": 0.0314, "mean_of_the_two_faces'_work_functions_eV": 4.21, "excess_energy_eV_per_atom": 0.144, "excess_energy_per_nominal_surface_J_m2": 1.94, "moments_in_the_atoms'_spheres_muB": {"least": -0.02, "most": 0.57, "sum": 2.3}}, "PBEsol": {"lengths_scaled_by": 0.994, "ballistic_conductance_along": {"[1-10]": {"in_quanta_of_2e2_over_h_per_nm_of_width": 3.66, "per_area_of_the_cross_section_per_fOhm_m2": 0.0977, "the_bulk's_per_fOhm_m2": 0.0407, "over_the_bulk's": 2.4, "quanta_with_the_chemical_potential_shifted_by_eV": {"-0.2": 4.33, "-0.1": 4.51, "+0.1": 3.55, "+0.2": 4.02}, "conductivity_over_the_bulk's_if_all_states_had_one_lifetime": 0.656}, "[11-1]": {"in_quanta_of_2e2_over_h_per_nm_of_width": 4.76, "per_area_of_the_cross_section_per_fOhm_m2": 0.127, "the_bulk's_per_fOhm_m2": 0.0245, "over_the_bulk's": 5.18, "quanta_with_the_chemical_potential_shifted_by_eV": {"-0.2": 4.07, "-0.1": 4.41, "+0.1": 4.59, "+0.2": 3.44}, "conductivity_over_the_bulk's_if_all_states_had_one_lifetime": 2.8}}, "density_of_states_at_the_chemical_potential_per_eV_and_atom_of_the_conductor": 0.345, "the_bulk's_density_of_states": 0.0321, "mean_of_the_two_faces'_work_functions_eV": 4.23, "excess_energy_eV_per_atom": 0.157, "excess_energy_per_nominal_surface_J_m2": 2.14, "moments_in_the_atoms'_spheres_muB": "none"}, "RPBE": {"lengths_scaled_by": 1.0099, "ballistic_conductance_along": {"[1-10]": {"in_quanta_of_2e2_over_h_per_nm_of_width": 3.42, "per_area_of_the_cross_section_per_fOhm_m2": 0.0898, "the_bulk's_per_fOhm_m2": 0.0408, "over_the_bulk's": 2.2, "quanta_with_the_chemical_potential_shifted_by_eV": {"-0.2": 3.44, "-0.1": 2.71, "+0.1": 3.54, "+0.2": 3.96}, "percent_in_the_up_spin": 45, "conductivity_over_the_bulk's_if_all_states_had_one_lifetime": 0.684}, "[11-1]": {"in_quanta_of_2e2_over_h_per_nm_of_width": 4.18, "per_area_of_the_cross_section_per_fOhm_m2": 0.11, "the_bulk's_per_fOhm_m2": 0.0245, "over_the_bulk's": 4.48, "quanta_with_the_chemical_potential_shifted_by_eV": {"-0.2": 3.95, "-0.1": 3.59, "+0.1": 4.15, "+0.2": 3.85}, "percent_in_the_up_spin": 46, "conductivity_over_the_bulk's_if_all_states_had_one_lifetime": 2.34}}, "density_of_states_at_the_chemical_potential_per_eV_and_atom_of_the_conductor": 0.326, "the_bulk's_density_of_states": 0.0355, "mean_of_the_two_faces'_work_functions_eV": 4.03, "excess_energy_eV_per_atom": 0.125, "excess_energy_per_nominal_surface_J_m2": 1.65, "moments_in_the_atoms'_spheres_muB": {"least": -0.01, "most": 0.47, "sum": 0.96}}, "PBEsol+SOC": {"lengths_scaled_by": 0.994, "ballistic_conductance_along": {"[1-10]": {"in_quanta_of_2e2_over_h_per_nm_of_width": 3.72, "per_area_of_the_cross_section_per_fOhm_m2": 0.0992, "the_bulk's_per_fOhm_m2": 0.0314, "over_the_bulk's": 3.16, "quanta_with_the_chemical_potential_shifted_by_eV": {"-0.2": 3.64, "-0.1": 4.29, "+0.1": 3.43, "+0.2": 3.5}, "conductivity_over_the_bulk's_if_all_states_had_one_lifetime": 1.2}, "[11-1]": {"in_quanta_of_2e2_over_h_per_nm_of_width": 3.97, "per_area_of_the_cross_section_per_fOhm_m2": 0.106, "the_bulk's_per_fOhm_m2": 0.0214, "over_the_bulk's": 4.95, "quanta_with_the_chemical_potential_shifted_by_eV": {"-0.2": 3.36, "-0.1": 3.91, "+0.1": 3.35, "+0.2": 3.18}, "conductivity_over_the_bulk's_if_all_states_had_one_lifetime": 3.07}}, "density_of_states_at_the_chemical_potential_per_eV_and_atom_of_the_conductor": 0.334, "the_bulk's_density_of_states": 0.038}}, "agreement_on_the_conductance_per_area": {"[1-10]": {"range_across_methods_as_percent_of_their_mean": 41, "it_is": "above the bulk's in every method"}, "[11-1]": {"range_across_methods_as_percent_of_their_mean": 81, "it_is": "above the bulk's in every method"}}, "inside_the_film": {"about": "In r²SCAN. The shares of the conductance along [1-10] weigh each state by its projections on the atoms' spheres, which favour d orbitals.", "layers": 26, "spacings_of_the_top_layers_in_the_bulk_and_here_A": [[0.372, -0.164], [1.878, 2.069], [0.372, 0.554]], "percent_of_the_conductance_by_layer_from_the_top": [["Ta2", 24.3], ["As2", 2.3], ["Ta2", 11.2], ["As2", 1.8], ["Ta2", 7.5], ["As2", 1.0], ["Ta2", 4.7], ["As2", 0.7], ["Ta2", 3.8], ["As2", 0.4], ["Ta2", 2.8], ["As2", 0.4], ["Ta2", 2.6], ["As2", 0.3], ["Ta2", 2.7], ["As2", 0.4], ["Ta2", 3.0], ["As2", 0.4], ["Ta2", 3.4], ["As2", 0.5], ["Ta2", 4.2], ["As2", 0.7], ["Ta2", 4.8], ["As2", 1.0], ["Ta2", 13.6], ["As2", 1.4]], "surface_states": {"about": "States with over three quarters of their weight within 5 Å of the outermost atoms. We haven't tested which of them are topological.", "percent_of_the_conductance": 46, "percent_of_the_atoms_that_lie_there": 42}}, "structure_in_r²SCAN": {"repeat_A": [[4.8713, 0.0, 0.0], [0.0, 6.3454, 0.0]], "currents'_directions": {"[1-10]": [1.0, 0.0, 0.0], "[11-1]": [0.0, -1.0, 0.0]}, "atoms_A": [["As", 3.793, 5.497, 7.359], ["As", 2.296, 2.325, 7.359], ["Ta", 1.33, 4.623, 8.027], ["Ta", -0.112, 1.451, 8.027], ["As", 1.211, 0.156, 9.791], ["As", 0.007, 3.329, 9.791], ["Ta", 3.649, 5.597, 10.075], ["Ta", 2.44, 2.424, 10.075], ["As", 3.651, 1.077, 12.004], ["As", 2.438, 4.25, 12.004], ["Ta", 1.215, 0.173, 12.398], ["Ta", 0.003, 3.346, 12.398], ["As", 1.22, 2.001, 14.267], ["As", -0.002, 5.173, 14.267], ["Ta", 3.653, 1.109, 14.629], ["Ta", 2.436, 4.281, 14.629], ["As", 3.654, 2.937, 16.511], ["As", 2.435, 6.109, 16.511], ["Ta", 1.217, 2.043, 16.885], ["Ta", 0.001, 5.215, 16.885], ["As", 1.219, 3.872, 18.762], ["As", -0.001, 0.7, 18.762], ["Ta", 3.653, 2.979, 19.132], ["Ta", 2.436, 6.152, 19.132], ["As", 3.654, 4.809, 21.011], ["As", 2.435, 1.636, 21.011], ["Ta", 1.218, 3.916, 21.382], ["Ta", 0.0, 0.743, 21.382], ["As", 1.218, 5.746, 23.26], ["As", 0.0, 2.573, 23.26], ["Ta", 3.653, 4.852, 23.633], ["Ta", 2.436, 1.68, 23.633], ["As", 3.653, 0.336, 25.515], ["As", 2.436, 3.509, 25.515], ["Ta", 1.217, 5.788, 25.878], ["Ta", 0.001, 2.615, 25.878], ["As", 1.219, 1.273, 27.752], ["As", -0.002, 4.445, 27.752], ["Ta", 3.651, 0.379, 28.142], ["Ta", 2.438, 3.552, 28.142], ["As", 3.646, 2.21, 30.045], ["As", 2.444, 5.383, 30.045], ["Ta", 1.213, 1.31, 30.353], ["Ta", 0.005, 4.483, 30.353], ["As", 1.241, 3.144, 32.189], ["As", -0.023, -0.029, 32.189], ["Ta", 3.665, 2.258, 32.742], ["Ta", 2.425, 5.431, 32.742], ["As", 3.612, 4.093, 34.811], ["As", 2.477, 0.921, 34.811], ["Ta", 1.15, 3.19, 34.647], ["Ta", 0.068, 0.018, 34.647]], "their_moments_muB": [-0.01, -0.01, 0.46, 0.46, -0.01, -0.01, 0.03, 0.03, 0.0, 0.0, 0.04, 0.04, 0.0, 0.0, 0.01, 0.01, 0.0, 0.0, 0.01, 0.01, 0.0, 0.0, 0.0, 0.0, 0.0, 0.0, 0.0, 0.0, 0.0, 0.0, 0.0, 0.0, 0.0, 0.0, 0.0, 0.0, 0.0, 0.0, 0.0, 0.0, 0.0, 0.0, 0.01, 0.01, 0.0, 0.0, 0.02, 0.02, -0.02, -0.02, 0.57, 0.57]}, "notes_on_the_results": {"doubts": ["It has moments in r²SCAN, unlike the bulk in these runs. r²SCAN tends to overestimate a metal's moments, so they may be too large or spurious.", "The methods differ by over half on the largest moment, which is part of their spread.", "PBEsol's state has some spin, which PBEsol+SOC leaves out, so their difference needn't have the size, or even the sign, of spin–orbit coupling's own effect.", "In r²SCAN the conductance changes by over half within 0.1 eV of the chemical potential, so a small error in the levels would move it much."]}, "run_times": ["r²SCAN relaxation of a bulk crystal, in VASP, 2 runs (4 atoms): 40 to 210 s each on 16 vCPUs (AMD EPYC, Intel Xeon).", "r²SCAN bands of a bulk crystal, in VASP (4 atoms): 4,502 s on 32 vCPUs (Intel Xeon).", "PBEsol relaxation of a bulk crystal, in VASP, 2 runs (4 atoms): 20 to 116 s each on 16 vCPUs (AMD EPYC).", "PBEsol bands of a bulk crystal, in VASP (4 atoms): 2,964 s on 32 vCPUs (AMD EPYC).", "RPBE relaxation of a bulk crystal, in VASP, 2 runs (4 atoms): 23 to 119 s each on 16 vCPUs (AMD EPYC).", "RPBE bands of a bulk crystal, in VASP (4 atoms): 3,345 s on 32 vCPUs (AMD EPYC).", "PBEsol bands with spin–orbit coupling of a bulk crystal, in VASP (4 atoms): 20,873 s on 32 vCPUs (Intel Xeon).", "PBEsol relaxation of a film, in VASP, 2 runs (52 atoms): 5,331 to 22,255 s each on 32 vCPUs (AMD EPYC, Intel Xeon).", "r²SCAN relaxation of a film, in VASP, 2 runs (52 atoms): 26,629 to 29,587 s each on 32 vCPUs (Intel Xeon).", "r²SCAN single point of a film, in VASP, 3 runs (52 atoms): 10,830 to 14,363 s each on 32 vCPUs (AMD EPYC, Intel Xeon).", "r²SCAN bands of a film, in VASP (52 atoms): 33,693 s on 32 vCPUs (AMD EPYC).", "r²SCAN single point of a bulk crystal, in VASP (4 atoms): 660 s on 16 vCPUs (Intel Xeon).", "PBEsol bands of a film, in VASP (52 atoms): 23,466 s on 32 vCPUs (AMD EPYC).", "PBEsol single point of a film, in VASP (52 atoms): 7,764 s on 32 vCPUs (AMD EPYC).", "PBEsol single point of a bulk crystal, in VASP (4 atoms): 321 s on 16 vCPUs (AMD EPYC).", "RPBE bands of a film, in VASP (52 atoms): 19,745 s on 32 vCPUs (AMD EPYC).", "RPBE single point of a film, in VASP (52 atoms): 7,797 s on 32 vCPUs (AMD EPYC).", "RPBE single point of a bulk crystal, in VASP (4 atoms): 257 s on 16 vCPUs (AMD EPYC).", "PBEsol bands with spin–orbit coupling of a film, in VASP (52 atoms): 44,082 s on 32 vCPUs (AMD EPYC)."]}